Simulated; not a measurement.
{"formula": "CsTmZnTe3", "space_group": "Cmcm", "property": "the gap and the moments in a hybrid functional", "method": {"name": "a hybrid functional, starting from the crystal as relaxed in r²SCAN+rVV10", "program": "dft", "settings": {"hybrid": "B3LYP"}, "run_in": "B3LYP", "as_run": ["The DFT code calculated the crystal as relaxed in r²SCAN+rVV10, with no atom moved, in B3LYP, which has 20% exact exchange at every range, with parameters fitted to molecules."], "in_general": "Bands and any moments are made self-consistent in the hybrid from the ground state's magnetic order, with atoms held and without spin–orbit coupling. The less a crystal screens, the more exact exchange it needs. In our tests against 125 nonmagnetic solids' measured gaps, HSE06 was mostly nearer where PBE0 gave under 5 eV, which averaged 0.5 too wide. PBE0 was nearer above. Beyond 6.5 eV both fell short. The DFT code gives the levels and the moments, and our own scripts find the band edges among them.", "caveats": ["The 4f electrons of Tm are held in the core, so these bands lack their levels, some of which may really lie inside a gap.", "Spin–orbit coupling, which is left out, may narrow this gap. In our tests on 257 tellurides, pooled over methods from PBE and r²SCAN to hybrids and G₀W₀, it took 0.2 eV off the gap in the median, and up to 0.6.", "Our PAW files hold the 4f electrons of Tm in the core, as those of a trivalent ion, so its 4f moments and levels are left out unless a method treats that shell by name."]}, "notes": ["The DFT code calculated the crystal as relaxed in r²SCAN+rVV10, with no atom moved, in B3LYP, which has 20% exact exchange at every range, with parameters fitted to molecules.", "The 4f electrons of Tm are held in the core, so these bands lack their levels, some of which may really lie inside a gap."], "values": {"band_gap_by_B3LYP_in_eV": 2.52}, "structure": {"cell": {"a": 4.346, "b": 16.742, "c": 11.509}, "sites": [["Cs", "4c", 0, 0.2549, 0.25], ["Tm", "4a", 0, 0, 0], ["Zn", "4c", 0, 0.5401, 0.25], ["Te", "4c", 0, 0.9419, 0.25], ["Te", "8f", 0, 0.3784, 0.5547]], "relaxed_in": "r²SCAN+rVV10", "starting_structure": "a measured one from the Crystallography Open Database"}, "notes_on_the_results": {"notes": ["Band gap (B3LYP): 2.52 eV, direct, at Γ. Spin–orbit coupling, which is left out, may narrow this gap. In our tests on 257 tellurides, pooled over methods from PBE and r²SCAN to hybrids and G₀W₀, it took 0.2 eV off the gap in the median, and up to 0.6. r²SCAN+rVV10's own gap is 1.72 eV, and direct."]}, "run_times": {"this_calculation": ["B3LYP single point with band energies (12 atoms, 24 k-points, bands at 3 k-points): 2.3 min on 16 vCPUs (Intel Xeon)."]}}